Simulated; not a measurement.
{"formula": "Pt2Te3", "space_group": "R-3m", "property": "Seebeck coefficient against doping and temperature", "of": {"carriers": "holes"}, "method": {"name": "Boltzmann equation at a constant relaxation time, on HSE06's bands with spin–orbit coupling, as our own script fitted them to its levels and r²SCAN's", "program": "The DFT code and BoltzTraP2 26.3.1", "known_error": "In our tests on five undoped semimetals at 300 K, it had the wrong sign in two, and missed the measured coefficients by 8 to 79 μV/K, while it gave another, Fe₂VAl, a false gap of about 1 eV. In later tests with the DFT code on ScAs and WSi₂, whose bands overlap by over 1 eV, it had the right signs, and missed their small coefficients by up to 7 μV/K. Our only test on a doped crystal whose bands overlap by over 0.1 eV in r²SCAN was Cu₃SbSe₄, which is really a semiconductor, and there it missed measured coefficients by up to 370 μV/K."}, "notes": ["Each mass is that of one parabolic band with as many holes and the same conductivity or Seebeck coefficient. Those are of the holes alone, and count the undoped crystal's own among them.", "The values without an axis are for grains of all orientations side by side.", "While one sign of carrier conducts, the coefficient depends on how the relaxation time changes with energy, and not on its length. The second set of values has scattering in proportion to the density of states, which in doped crystals missed measurements by more, nearly always falling short, and sometimes had the wrong sign. Among undoped semimetals it had the measured sign in CoSi, NbP, NbAs, TaAs and ScAs, but on r²SCAN's bands not in Fe₂VAl.", "Doping only moves the Fermi level in the static crystal's bands, which is crude at 10²¹ per cm³. Phonon drag and polarons are left out, and whether the crystal can be so doped or so heated isn't calculated."], "caution": "Some of these results are doubtful; see the notes after them.", "values": {"seebeck_coefficient_microvolt_per_K": null}, "structure": {"cell": {"a": 4.012, "c": 51.682}, "sites": [["Pt", "6c", 0, 0, 0.0514], ["Pt", "6c", 0, 0, 0.1526], ["Te", "6c", 0, 0, 0.255], ["Te", "6c", 0, 0, 0.3585], ["Te", "6c", 0, 0, 0.4626]], "relaxed_in": "r²SCAN+rVV10", "starting_structure": "a calculated one from the Materials Project"}, "ground_state": {"method": "r²SCAN+rVV10", "program": "dft", "energy_above_hull_meV_per_atom": 0, "magnetic_order": "none"}, "notes_on_the_results": {"notes": ["The interpolation misses further points by about 30 meV, which is more than our check allows. So the figures are only a guide, and aren't counted as this crystal's values.", "The bands are r²SCAN's, corrected by a fit to HSE06's own levels at 37 k-points. Near the edges the fit misses a point that is left out of it by about 6 meV, on average.", "The bands have an overlap of 2.87 eV, against an overlap of 2.38 eV in r²SCAN with spin–orbit coupling. A narrow gap or an overlap can change much with the method, and these results with it. HSE06 was made self-consistent on a thin k-mesh, which can widen a narrow gap by about 0.05 eV.", "Within 0.3 eV of their top, the valence bands have maxima at a point near k = (0, 0.03, 0.18) (one valley) and at the zone-boundary point k = (0, 0, 1.5) (one valley, 0.23 eV lower). Here k is in the reciprocal axes of the conventional cell. Valleys with a barrier of under 15 meV between them count as one.", "BoltzTraP2 interpolated the bands from 677 k-points that symmetry leaves distinct, and misses further points in and around the overlap by about 30 meV.", "If the real crystal has a gap, even HSE06 may leave it too narrow or closed, since the structure was relaxed without one, which can move the bonds that set it.", "The undoped crystal's own electrons and holes change the coefficient by 10 μV/K or more up to 10²⁰ per cm³ at 300 K, up to 10²¹ at 600 K and up to 10²¹ at 900 K, and the second set's often at heavier doping and lower temperature too. Those values hang on the overlap, and on giving electrons and holes the same relaxation time.", "The undoped values hang on the overlap, and the coefficient above all on the assumption that electrons and holes have the same relaxation time.", "The highest power factor is sought among the dopings of 10¹⁷ to 10²¹ per cm³ that give the coefficient the carriers' own sign, and leave the Fermi level within 0.5 eV of the overlap. At 300, 600 and 900 K its coefficient is under 100 μV/K in size, so the carriers' own conduction of heat would leave a poor thermoelectric.", "The remaining notes are on the crystal's structure and ground state.", "The crystal's relaxation began in space group C2/m with 10 atoms in the primitive cell, and ended within 0.03 Å of the higher symmetry of space group R-3m."]}, "run_times": {"this_property": ["r²SCAN single point (10 atoms, 48 k-points): 12 s on 4 vCPUs (AMD EPYC).", "r²SCAN single point (10 atoms, 384 k-points): 12 s on 16 vCPUs (AMD EPYC).", "r²SCAN single point with band energies (10 atoms, 200 k-points, bands at 282 k-points): 36 s on 16 vCPUs (AMD EPYC).", "r²SCAN+SOC single point with band energies, 15 runs (10 atoms, 200 k-points): from 28 s (bands at 7 k-points) to 70 s (bands at 52 k-points) on 16 vCPUs (AMD EPYC), summing to 12 min.", "Gaussian-process model of a hybrid's correction to the bands, 3 runs: 1 to 2 s each on 4 vCPUs (AMD EPYC), summing to 4 s.", "HSE06+SOC single point with band energies, 3 runs (10 atoms, 16 k-points, light settings): from 7.3 min (bands at 9 k-points) to 12 min (bands at 12 k-points) on 16 vCPUs (AMD EPYC), summing to 28 min.", "BoltzTraP2, band interpolation and Boltzmann transport (10 atoms, 19 bands, 677 irreducible k-points): 41 s on 4 vCPUs (AMD EPYC).", "BoltzTraP2, band interpolation and search for valleys (10 atoms, 19 bands, 677 irreducible k-points): 34 s on 4 vCPUs (AMD EPYC).", "Together these used 11 vCPU-hours."]}}